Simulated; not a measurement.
{"formula": "ZnSO4·7H2O", "space_group": "P2_12_12_1", "property": "the elastic constants, and the bulk, shear and Young's moduli", "method": {"name": "small strains, starting from the crystal as relaxed in revPBE+D3", "program": "our DFT code", "run_in": "revPBE+D3", "as_run": ["Our DFT code strained the relaxed crystal, in revPBE+D3."], "in_general": "The cell is strained slightly along each independent direction, its atoms are relaxed, and the elastic constants are read from the stresses, in the ground state's own method and magnetic order. The moduli are Hill's means for a dense polycrystal at 0 K. They say how a perfect crystal gives at first, and nothing of when it yields or breaks. Our DFT code, VASP or ABINIT gives the forces and stresses, and our own scripts fit the constants to them. Outside our DFT code they also relax the atoms, and they correct VASP's stress for its cutoff.", "caveats": ["The moduli of chains, molecules or separate atoms can depend strongly on how dispersion forces are treated. In our tests on seven such crystals, rVV10 multiplied r²SCAN's bulk modulus by 1.0 to 2.1, most in a noble gas and least in those with hydrogen bonds."]}, "notes": ["Our DFT code strained the relaxed crystal, in revPBE+D3.", "The moduli of chains, molecules or separate atoms can depend strongly on how dispersion forces are treated. In our tests on seven such crystals, rVV10 multiplied r²SCAN's bulk modulus by 1.0 to 2.1, most in a noble gas and least in those with hydrogen bonds."], "structure": {"cell": {"a": 6.712, "b": 11.867, "c": 12.082}, "sites": [["Zn", "4a", 0.0405, 0.0822, 0.3947], ["H", "4a", -0.0147, 0.516, 0.3676], ["H", "4a", 0.0176, 0.8965, 0.5262], ["H", "4a", 0.0241, 0.6381, 0.8864], ["H", "4a", 0.0511, 0.5665, 0.482], ["H", "4a", 0.1024, 0.2682, 0.2768], ["H", "4a", 0.1317, 0.766, 0.1993], ["H", "4a", 0.0891, 0.9058, -0.0052], ["H", "4a", 0.2241, 0.5837, 0.9372], ["H", "4a", 0.1613, 0.7804, 0.963], ["H", "4a", 0.1976, 0.8787, 0.4447], ["H", "4a", 0.1857, 0.4206, 0.7251], ["H", "4a", 0.1975, 0.9201, 0.7215], ["H", "4a", 0.2403, 0.5437, 0.6812], ["H", "4a", 0.2561, 0.9529, 0.2452], ["S", "4a", 0.0022, 0.2219, 0.8245], ["O", "4a", -0.0002, 0.2452, 0.331], ["O", "4a", 0.0162, 0.3487, 0.8255], ["O", "4a", 0.0652, 0.4996, 0.4345], ["O", "4a", 0.072, 0.1757, 0.9322], ["O", "4a", 0.0666, 0.9169, 0.4523], ["O", "4a", 0.1073, 0.6326, 0.9535], ["O", "4a", 0.1326, 0.1773, 0.7313], ["O", "4a", 0.2076, 0.6862, 0.6963], ["O", "4a", 0.1915, 0.0281, 0.2409], ["O", "4a", 0.184, 0.8613, 0.9496], ["O", "4a", 0.2425, 0.538, 0.167]], "relaxed_in": "revPBE+D3", "starting_structure": "a measured one from the Crystallography Open Database"}, "values": {"bulk_modulus_in_GPa": 27, "shear_modulus_in_GPa": 12, "Young's_modulus_in_GPa": 30}, "notes_on_the_results": {"notes": ["Elastic constants in GPa (atoms relaxed under strains of about 1%, x along a and y in the plane of a and b): C₁₁ = 39.1, C₁₂ = 21.4, C₁₃ = 20.9, C₂₂ = 43.8, C₂₃ = 19.5, C₃₃ = 34.9, C₄₄ = 12.0, C₅₅ = 11.1, C₆₆ = 18.6.", "A polycrystal, by Hill's mean: bulk modulus 26.7 GPa, shear modulus 11.6 GPa, Young's modulus 30.5 GPa, Poisson's ratio 0.31."]}, "run_times": {"this_calculation": ["Our DFT code, revPBE+D3 relaxation in a fixed cell for the elastic constants, 7 runs (108 atoms, 24 k-points): from 27 s (2 steps) to 1.9 min (7 steps) on 16 vCPUs, summing to 8.3 min."]}}